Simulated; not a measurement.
{"formula": "Sr6Bi2AsI3", "space_group": "C2/m", "property": "electric field gradients and quadrupole couplings", "method": {"name": "r²SCAN+rVV10", "program": "dft", "known_error": "In our tests on 74 crystals, 83 quadrupole couplings of various elements lay typically 10% from the measured ones, and within 25% four times in five, though small ones can be far off."}, "notes": ["The gradients are for atoms at rest. Vzz is the tensor's principal value of largest size. A coupling is the size of eQVzz/h, for the isotope's tabulated quadrupole moment Q (Stone, IAEA, INDC(NDS)-0833, 2021, and for Bi arXiv:2503.19488). A site's number counts its element's sites in the structure's order. The gradients are calculated with harder PAW data than usual, which can change the gradients at elements other than Bi by about a tenth.", "Spin–orbit coupling is left out, which can move the gradients at and beside Bi and I. In our tests it moved some heavy elements' by next to nothing, and Bi's in Bi₂Se₃ by over half.", "The remaining notes are on the crystal's structure and ground state.", "Without spin–orbit coupling, the gap in r²SCAN+rVV10 of a compound of Pb, Bi or Po can be far wider than the real one, as it is in PbTe and Bi₂Te₃.", "With spin–orbit coupling a gap in r²SCAN+rVV10 is usually too narrow, so it needn't be nearer the real one than the gap without."], "caution": "Some of these results are doubtful; see the notes after them.", "values": {"sites": {"Sr1": {"Vzz_1e21_V_per_m2": 3.14, "asymmetry": 0.11, "isotope": "87Sr", "quadrupole_coupling_size_MHz": 23.2, "highest_NQR_line_MHz": 3.86}, "Sr2": {"Vzz_1e21_V_per_m2": 3.12, "asymmetry": 0.11, "isotope": "87Sr", "quadrupole_coupling_size_MHz": 23.0, "highest_NQR_line_MHz": 3.83}, "Bi": {"Vzz_1e21_V_per_m2": 12.8, "asymmetry": 0.0, "Vzz_axis": "at 59° to its shortest bond (to Sr)", "isotope": "209Bi", "quadrupole_coupling_size_MHz": 130, "highest_NQR_line_MHz": 21.7}, "As": {"Vzz_1e21_V_per_m2": 3.89, "asymmetry": 0.0, "isotope": "75As", "quadrupole_coupling_size_MHz": 29.3, "highest_NQR_line_MHz": 14.6}, "I1": {"Vzz_1e21_V_per_m2": -4.96, "asymmetry": 0.89, "isotope": "127I", "quadrupole_coupling_size_MHz": 82.6, "highest_NQR_line_MHz": 22.2}, "I2": {"Vzz_1e21_V_per_m2": -4.51, "asymmetry": 0.31, "isotope": "127I", "quadrupole_coupling_size_MHz": 75.1, "highest_NQR_line_MHz": 22.1}}}, "structure": {"cell": {"a": 8.294, "b": 14.369, "c": 8.269, "beta": 109.51}, "sites": [["Sr", "4i", 0.2476, 0, 0.7907], ["Sr", "8j", 0.2286, 0.1586, 0.2101], ["Bi", "4g", 0, 0.3331, 0], ["As", "2a", 0, 0, 0], ["I", "2d", 0, 0.5, 0.5], ["I", "4h", 0, 0.1661, 0.5]], "relaxed_in": "r²SCAN+rVV10", "starting_structure": "a calculated one from the Alexandria database"}, "ground_state": {"method": "r²SCAN+rVV10", "program": "dft", "energy_above_hull_meV_per_atom": 15, "magnetic_order": "none"}, "notes_on_the_results": {"notes": ["By Löwdin's projections, Bi's p orbital along the axis of Vzz holds 1.38 electrons, and the two across it 1.36 each on average. These counts move charge from anions to cations, so they compare only between sites with like neighbours, and to about 0.03 electron. In our tests an imbalance of under 0.2 electron followed the gradient poorly.", "Where the asymmetry is near 1, Vzz's sign and axis say little."]}, "run_times": {"this_property": ["r²SCAN+rVV10 single point with electric field gradients (12 atoms, 100 k-points, 800 eV cutoff): 48 s on 16 vCPUs (Intel Xeon).", "r²SCAN+rVV10 single point (12 atoms, 100 k-points): 28 s on 16 vCPUs (Intel Xeon).", "Together these used 20 vCPU-minutes."]}}